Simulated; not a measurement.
{"formula": "Ba3Bi2MgO9", "space_group": "P-3m1", "property": "electronic permittivity and Born charges", "method": {"name": "HSE06 perturbation theory, with the ions held, on the structure from r²SCAN", "program": "dft", "known_error": "In our tests of HSE06 on 19 crystals without moments, the electronic permittivity was typically 2% from the measured one, and at worst 35% too low."}, "notes": ["HSE06, or a U, can also open a gap in a crystal that is really a metal, and an insulator's response then doesn't apply to it.", "The structure's stability wasn't tested in HSE06.", "The remaining notes are on the crystal's structure and ground state.", "The ground state's two gaps alone don't show whether spin–orbit coupling has inverted the bands."], "caution": "Some of these results are doubtful; see the notes after them.", "values": {"electronic_permittivity": null, "refractive_index": null, "principal_refractive_indices": null, "birefringence": null, "reflectance_below_the_gap": null, "electronic_polarisability_Å3_per_formula_unit": null, "electronic_permittivity_tensor": null, "born_charges_e": null}, "structure": {"cell": {"a": 5.932, "c": 7.28}, "sites": [["Ba", "1a", 0, 0, 0], ["Ba", "2d", "1/3", "2/3", 0.3409], ["Bi", "2d", "1/3", "2/3", 0.8212], ["Mg", "1b", 0, 0, 0.5], ["O", "3e", 0.5, 0, 0], ["O", "6i", 0.1659, 0.8341, 0.6682]], "relaxed_in": "r²SCAN", "starting_structure": "a calculated one from the Alexandria database"}, "ground_state": {"method": "r²SCAN", "program": "dft", "energy_above_hull_meV_per_atom": 0, "magnetic_order": "none"}, "notes_on_the_results": {"notes": ["The numbers that follow are only as calculated, and are too unsure to count as results. The response to a field didn't converge with the k-points of our usual mesh, and no finer one was run.", "Electronic permittivity ε∞, with the ions held: 4.71 in the plane of a and b and 4.76 along c, with a mean of 4.73. Well below the gap and above the vibrations, the mean gives a refractive index of 2.174, and the birefringence is 0.011, with the higher index for a field along c.", "Born charges in e, as means over directions: Ba1 +2.62 (principal values +2.18, +2.84 and +2.84), Ba2 +2.77, Bi +4.89, Mg +2.84 (principal values +2.67, +2.67 and +3.19), O1 −2.54 (principal values −4.41, −1.67 and −1.53), O2 −2.20 (principal values −2.80, −1.90 and −1.89).", "The crystal has no gap in r²SCAN, and a separate run found one of 0.70 eV in HSE06. Band gap in HSE06, with spin–orbit coupling: 0.74 eV, against 0.70 eV without it. With it the least direct gap is 0.76 eV.", "Where the gap without exact exchange is narrow or closed, as it is here, HSE06's electronic permittivity can be far off.", "The remaining notes are on the crystal's structure and ground state.", "The ground state's bands, in r²SCAN, touch or overlap only slightly, and that functional can close a real gap."]}, "run_times": {"this_property": ["HSE06 single point (15 atoms, 36 k-points): 12 s on 16 vCPUs (AMD EPYC).", "HSE06 DFPT permittivity and Born charges with their ground state (15 atoms, 36 k-points): 9.7 min on 16 vCPUs (AMD EPYC).", "Together these used 2.6 vCPU-hours."]}}